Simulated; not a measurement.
{"formula": "Cs2Be2F7", "space_group": "C2/m", "property": "magnetic ground state among collinear orders", "method": {"name": "r²SCAN", "program": "dft", "known_error": "On oxides and halides that come out as metals without a U in our tests, it told rightly whether a magnet has a net moment or is an antiferromagnet in 25 of 44, and gave moments to 32 of 38 that have no magnetic order. Its competing phases and elements may have used any of our builds. Put on one zero, their energies agreed within 0.13 meV per atom in nine of ten, but about one magnetic run in fifty ended in another state."}, "notes": ["The moments are spins alone, and a site's is that within a sphere whose radius is about 0.4 of its atom's shortest bond.", "A label such as F3 counts that element's sites, in the structure's order.", "r²SCAN can give a metal moments that are too large, or that the real one lacks, and can choose the wrong order."], "caution": "Some of these results are doubtful; see the notes after them.", "values": {"magnetic_order": "ferromagnetic", "kind_of_order_is_decided_in_this_method": false, "net_moment_μB_per_formula_unit": 1.0, "magnetisation_T": 0.063, "site_moments_μB": {"F3": 0.22}, "spin_polarisation_at_fermi_level_percent": -100, "whole_band_gap_of_the_insulating_spin_eV": 8.27}, "structure": {"cell": {"a": 8.011, "b": 8.935, "c": 5.205, "beta": 94.81}, "sites": [["Cs", "4g", 0, 0.2575, 0], ["Be", "4i", 0.1998, 0, 0.5513], ["F", "2c", 0, 0, 0.5], ["F", "4i", 0.2414, 0, 0.8384], ["F", "8j", 0.2252, 0.3684, 0.5933]], "relaxed_in": "r²SCAN", "starting_structure": "a calculated one from the Alexandria database"}, "ground_state": {"method": "r²SCAN", "program": "dft", "energy_above_hull_meV_per_atom": 59}, "notes_on_the_results": {"notes": ["The polarisation is averaged over about 0.1 eV, and is negative since it favours the minority spin.", "The magnetic order is undecided, since the lowest states are too close to rank with confidence. One of them has opposed spins and no net moment, and the values are for another.", "This is the lowest state found from 18 collinear starts. With the full k-points, and relaxed only where that promised a gain, the best other state, in which the share of F3–F3 pairs that are opposed is all at 3.66 Å and none at 4.72 Å, lies within 0.1 meV per magnetic atom of it. The atoms that count as magnetic here are 4/7 of the F.", "It is a half-metal, with its gap in the majority spin. The crystal's carriers and moments are those of holes in its anions' p bands. A functional without exact exchange spreads such holes too far, and so can a hybrid on the same symmetric structure. A real crystal would probably trap them, on single anions or in bonds between two, and not be a magnetic metal."]}}